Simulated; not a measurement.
{"formula": "MgS", "space_group": "F-43m", "property": "point defect", "of": {"defect": "Cu on Mg's site"}, "method": {"name": "r²SCAN supercell at one k-point, searched from several starting structures in PBEsol, corrected for its size, and set against HSE06's band edges", "program": "VASP 6.6.1, with our DFT code for the band edges and the permittivity, and pydefect 0.10.1 for the correction", "known_error": "Twenty-nine levels of Ti to Cu, nearly all in tetrahedral semiconductors, were 0.2 eV from measured ones on average, but both in gaps of over 3.5 eV were 0.8 too high; formation energies were 0.5 eV off for Schottky and Frenkel pairs, nearly all in halides, and a like calculation of neutral oxygen vacancies was 0.8 eV off."}, "notes": ["Aligned by the mean electrostatic potential, HSE06's valence-band top lies 0.44 eV below r²SCAN's, and its conduction-band bottom 0.04 eV below r²SCAN's, whose gap is 4.13 eV with the supercell's settings. Unless it is said below, a deep level stays put while those edges move, so its depth changes by that edge's shift.", "Where Cu has a partly filled d or f shell, its levels are less sure, since r²SCAN misplaces such a shell.", "The remaining notes are on the crystal's structure and ground state.", "The gap in r²SCAN is typically 20 to 30% too narrow, by our tests."], "caution": "Some of these results are doubtful; see the notes after them.", "values": {"host_band_gap_eV": 4.53, "stable_charges": [1, 0, -1], "transition_levels": [{"charges": "+1/0", "above_valence_band_eV": 0.7, "below_conduction_band_eV": 3.83}, {"charges": "0/-1", "above_valence_band_eV": 2.09, "below_conduction_band_eV": 2.43}], "formation_energy_with_fermi_level_at_valence_band_top_eV": {"+3": 0.88, "+2": 0.38, "+1": 0.26, "0": 0.95, "-1": 3.05}, "formation_energy_with_fermi_level_in_mid_gap_eV": 0.78, "growth_for_these_energies": {"favours_the_defect": "most", "chemical_potentials_from_elements_at_0_K_eV": {"Cu": -0.2, "Mg": -2.92}, "in_equilibrium_with": ["solid CuS from the Materials Project"]}, "unpaired_electrons": {"+1": 2, "0": 1, "-1": 0}, "capture_of_a_carrier": {"charge_before": 0, "captures": "electron", "zero_phonon_line_eV": 2.43, "relaxation_energy_eV": 0.38, "mean_phonon_energy_meV": 43, "huang_rhys_factor": null, "classical_barrier_to_nonradiative_capture_eV": null, "emission_peak_if_radiative_eV": 2.05, "emission_width_at_300_K_eV": 0.36}}, "structure": {"cell": {"a": 5.663}, "sites": [["Mg", "4a", 0, 0, 0], ["S", "4c", 0.25, 0.25, 0.25]], "relaxed_in": "r²SCAN", "starting_structure": "a calculated one from the Open Quantum Materials Database"}, "ground_state": {"method": "r²SCAN", "program": "our DFT code", "energy_above_hull_meV_per_atom": 31, "magnetic_order": "none"}, "notes_on_the_results": {"notes": ["Charges from +3 to −3 were calculated, in a supercell of 54 atoms whose images lie 12.0 Å apart. There, at one mean-value k-point, away from Γ, VASP relaxed 24 defect structures with PBEsol, and then, with r²SCAN, the best at each charge that the defect held. A relaxation stops, often at its first step in the second functional, once it is predicted to gain under 4 meV more in the first or 8 meV in the second, and that gain is counted. One that runs out of steps may have up to 50 meV left. The size correction (after Kumagai and Oba) uses a static permittivity of 6.2.", "At a charge of −1, it has 4 S at 2.36 to 2.40 Å, where Mg had 4 S at 2.45 Å. At a charge of 0, with one unpaired electron and 59% of the atoms' spin on one Cu, it has 4 S at 2.35 Å, where Mg had 4 S at 2.45 Å. At a charge of +1, with two unpaired electrons and 40% of the atoms' spin on one Cu, it has 4 S at 2.27 to 2.31 Å, where Mg had 4 S at 2.45 Å.", "At a charge of +3 it or the atoms near it can rearrange, but the best such structure that was found misses being stable by 0.62 eV where it comes nearest: it has 3 S at 2.14 to 2.17 Å, where Mg had 4 S at 2.45 Å (of which 1 S is now 3.29 Å away), and lies 1.0 Å off the site, and one S atom has moved 2.4 Å off its site, and two S have formed a bond of 2.05 Å.", "At a charge of 0 the defect can capture an electron from the conduction-band bottom, which frees 2.43 eV. The atoms then move, by 1.2 amu^½ Å in mass-weighted distance, and give 0.38 eV to phonons, so the emission peaks at 2.05 eV. Of that relaxation, 0.18 eV is the correction for the cell's size, mostly for the ions' polarisation beyond it. The motion and its forces are only those within the cell. By the forces that set off that motion, the phonons' mean energy is 43 meV. That makes the band 0.30 eV wide at half its height in the cold, and 0.36 eV at 300 K. The classical barrier to capture and the Huang–Rhys factor are too sensitive to the small forces that were left on the initial structure to be given. Any error in HSE06's gap passes into these energies. Stiff modes rule the phonons' mean energy, so a Huang–Rhys factor made from it would be a lower bound. This isn't the light of a transition within Cu's own d or f shells, which wasn't calculated. In our tests in GaN, this method's emission peaks were 0.15 to 0.9 eV too low.", "Where this defect's charge is +3, an atom has left its site, or a carrier lies some way off, so the defect has no clear centre. The size correction's point charge is then put at whichever of several places, among the defect's parts, makes the correction largest. One point charge describes so extended a defect only roughly, so that energy and its levels are less sure.", "With the Fermi level less than 1.48 eV below the conduction-band bottom its energy is below zero, so it would form until it had pushed the Fermi level back.", "The size correction reaches 2.7 eV, so the energy at a charge of +3 is less sure. Each charge's spin was chosen at a k-point that splits degenerate levels, and in PBEsol unless another came close there, so a higher one may be the true one. Only the nearest neighbours are listed, so longer bonds may be left out. HSE06 often makes so wide a gap too narrow, by a few tenths of an eV or, in the widest, by over 2 eV, so levels may lie further from one edge or both than is given, and one just inside the true gap may be missed. The edges' error also passes into the formation energies of charged states, and of those with a shallow or localised carrier.", "The remaining notes are on the crystal's structure and ground state.", "The crystal lies 31 meV per atom above another structure of this formula, a measured one (COD 9008672) in space group Fm-3m."]}, "run_times": {"this_property": ["Our DFT code, r²SCAN single point (2 atoms, 6×6×6 k-mesh): 3 s on 4 vCPUs (Intel Xeon Platinum 8488C).", "Our DFT code, HSE06 single point with band energies (2 atoms, 5×5×5 k-mesh, bands at 2 k-points): 6 s on 16 vCPUs (AMD EPYC).", "Our DFT code, r²SCAN single point with band energies (2 atoms, 7×7×7 k-mesh, bands at 4 k-points): 3 s on 4 vCPUs (AMD EPYC 9R45).", "Our DFT code, r²SCAN DFPT Γ-point phonons, permittivity and Born charges with their ground state (2 atoms, 6×6×6 k-mesh, further k-points of its own for the field's response): 6 s on 4 vCPUs (Intel Xeon 6975P-C).", "pydefect, finite-size charge corrections, 29 runs: 2 s each on 4 vCPUs (AMD EPYC), summing to 58 s.", "Its runs, timed or not, include those on the perfect crystal, and any on an element, but not those behind its hull of competing phases."]}}